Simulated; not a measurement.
{"material": "amorphous SiO₂/largely crystalline HfO₂ with an oxide layer of 50% Cs and 50% Tl", "family": "dipole layers between amorphous silica and largely crystalline hafnia", "design": {"dopant": "Tl", "codopant": "Cs", "share": 50}, "added_cations_1e14_per_cm2": {"Cs": 3.63, "Tl": 3.63}, "method": "Learned potentials made this structure. NEP89 quenched the two films, and PET-MAD relaxed them, and then, with every mass set to 25 u, melted the middle of the stack at 5000 K, held it at 3200 K for 4.5 ps, cooled it to 1400 K in 9 ps and then to 100 K, and relaxed it. r²SCAN at 500 eV (PAW, Γ point, dipole correction) then relaxed it for up to 12 steps, towards 0.12 eV/Å. Atoms tagged 0 stayed where the potentials put them, and those tagged 2 moved as one body. The undoped stacks' and crystalline oxides' values were calculated beforehand in the DFT code, with the same PAW files. A threshold shift is the vacuum step of a blank, which is the same stack with a layer of HfO₂, less this stack's.", "check_against_measurements": "This method missed its check: for six elements, differences between mean shifts were 0.32 V off, where 0.25 was allowed and predicting no change gives 0.44. That supports a large change's direction, and not its size. The other quantities are unchecked. No measured shift was compared for Cs. No measured shift was compared for Tl.", "limits": "There is no silicon channel, gate metal or fixed charge, and the layer was put at the interface by hand. The potentials have no explicit long-range electrostatics. PET-MAD's energies favour large dipoles more than r²SCAN's do, so it probably exaggerates differences between layers. The slab's free faces can set its gap. The melt's height is fixed by an assumed volume for each oxide, which the added thickness mostly repeats.", "note": "This is one small glass. Its step scatters from glass to glass by 0.6 to 1.2 V, depending on the layer, so only the mean of many is a prediction. A state's shares are as the DFT code divides it among the atoms, and another division would give other shares.", "zero_of_the_shifts": "The blank only adds HfO₂ to HfO₂, which should shift nothing, yet its vacuum step lies 0.26 ± 0.05 V from that of the stack with no layer, for an unknown cause. So the zero of these shifts is unsure by about that much, and those from the blank were mostly more negative than the measured ones.", "threshold_shift_of_all_cells_V": {"mean": -1.722, "standard_error": 0.103, "cells": 122, "mean_from_the_stack_with_no_layer": -1.457}, "r2SCAN": {"vacuum_step_hafnia_less_silica_eV": -0.567, "slab_gap_eV": 3.103, "highest_filled_state_shares": {"Si": 0.01, "O": 0.57, "Hf": 0.05, "Tl": 0.36, "Cs": 0.02}, "lowest_empty_state_shares": {"Si": 0.01, "O": 0.29, "Hf": 0.09, "Tl": 0.57, "Cs": 0.04}, "threshold_shift_V": -0.838, "largest_force_left_eV_per_angstrom": 0.101, "dopants": {"Cs": {"effective_coordination_number": 6.22, "oxygen_bond_angstrom": 3.138, "share_of_its_oxygens_on_Si": 0.68, "share_of_its_oxygens_on_Hf": 0.32}, "Tl": {"effective_coordination_number": 1.97, "oxygen_bond_angstrom": 2.34, "share_of_its_oxygens_on_Si": 0.38, "share_of_its_oxygens_on_Hf": 0.62}}, "Si_O_Si_bridges": 47, "oxygens_on_one_Si": 3, "O_O_bonds": 0}, "structure_from_the_learned_potentials": {"cell_angstrom": [10.5, 10.5, 30.0], "elements": "Si O Si O O Si Si O Si O O O O Si O Si O O O O Si O Si O O Si Si Si O O O O Si O O Si O O O Si O O O Si O Si O O O O O O O Si Si O O O O O O O Si Si Si O Si O O Si O O O Hf O O O Hf Hf O Hf O O O O O O O O O O Hf O O O Hf O O O Hf O O O O O Hf O O O Hf O Hf O Hf Hf O Hf O O O O O Hf Hf O Hf Hf O O O Hf O Hf Hf O O Hf O O O Hf O Hf Hf Tl Tl Cs Cs O Cs O Tl Cs O Tl O", "tags": "000011000110111111111010000111101010110101001101010011001110000000001100122111212212122122211111112122112221221221221211122211112212211221222111111111111111", "positions_angstrom": [[4.75, 7.036, 8.772], [2.42, 5.132, 6.026], [0.911, 1.338, 6.291], [9.968, 1.146, 5.522], [8.39, 0.771, 12.466], [7.046, 5.385, 9.338], [4.015, 5.354, 6.403], [6.361, 6.863, 8.982], [9.177, 10.267, 5.955], [10.349, 8.049, 10.145], [5.785, 0.85, 12.488], [8.077, 5.046, 8.124], [2.114, 3.523, 13.033], [5.012, 0.93, 10.959], [5.843, 4.342, 9.654], [0.374, 8.318, 11.695], [3.351, 4.72, 10.34], [10.462, 9.843, 12.104], [4.413, 0.874, 9.374], [2.154, 8.891, 9.385], [1.919, 4.715, 9.55], [4.184, 5.686, 8.012], [3.134, 8.762, 10.685], [8.884, 2.545, 8.236], [4.571, 6.675, 5.615], [6.017, 2.934, 6.378], [1.333, 4.062, 6.619], [7.121, 1.692, 12.996], [10.072, 7.267, 12.627], [10.052, 6.146, 15.018], [4.0, 10.001, 11.337], [9.097, 10.41, 7.595], [0.792, 3.57, 12.163], [2.568, 8.235, 5.634], [4.499, 2.537, 11.257], [8.727, 3.839, 7.263], [2.018, 8.233, 11.813], [6.614, 0.986, 10.177], [7.56, 3.459, 6.174], [9.614, 5.916, 13.518], [10.188, 4.301, 6.626], [7.419, 3.176, 12.324], [1.618, 2.688, 5.785], [0.97, 7.788, 8.987], [1.482, 6.255, 9.187], [9.792, 0.776, 11.659], [4.386, 8.223, 7.711], [0.189, 2.017, 12.156], [6.209, 0.022, 7.63], [9.663, 0.768, 10.041], [0.701, 8.116, 7.453], [10.209, 9.089, 5.434], [0.89, 4.031, 10.592], [4.751, 4.09, 10.857], [6.171, 10.5, 6.0], [0.667, 1.459, 7.89], [7.811, 5.433, 10.778], [5.534, 4.914, 12.084], [4.198, 7.568, 10.226], [5.818, 1.536, 5.539], [7.659, 10.104, 5.425], [1.819, 3.884, 8.141], [4.148, 8.184, 6.089], [5.887, 1.155, 8.74], [1.2, 8.951, 6.148], [4.926, 4.071, 5.986], [9.696, 1.158, 8.481], [5.078, 9.391, 5.499], [10.184, 4.558, 12.826], [7.191, 4.772, 12.171], [1.77, 10.483, 6.16], [5.759, 2.565, 7.949], [6.88, 2.589, 18.982], [4.282, 2.527, 24.151], [0.282, 9.531, 22.563], [4.171, 4.268, 20.818], [4.026, 2.749, 18.802], [5.222, 9.546, 20.393], [6.948, 7.777, 23.048], [3.896, 9.476, 18.786], [4.284, 6.026, 24.15], [3.139, 0.778, 24.573], [1.418, 0.749, 20.906], [5.581, 7.775, 24.521], [1.412, 4.283, 20.959], [0.284, 6.029, 22.562], [5.532, 9.53, 22.564], [1.427, 2.592, 18.904], [0.329, 4.277, 24.518], [8.058, 2.527, 22.759], [8.06, 6.027, 22.758], [2.743, 4.291, 19.382], [6.65, 7.788, 20.944], [9.134, 9.335, 18.85], [3.841, 5.941, 18.887], [5.185, 6.086, 20.458], [9.441, 0.936, 20.236], [2.43, 7.676, 17.0], [8.388, 4.277, 24.57], [0.033, 6.03, 20.39], [5.529, 2.528, 22.564], [3.14, 7.778, 24.572], [2.906, 0.967, 16.966], [1.373, 7.763, 20.76], [0.279, 2.526, 22.56], [9.533, 2.526, 24.147], [3.137, 4.278, 24.575], [6.611, 9.429, 18.862], [5.579, 4.276, 24.52], [9.536, 9.526, 24.151], [6.657, 0.755, 20.853], [9.533, 6.026, 24.148], [0.332, 0.778, 24.52], [7.769, 4.462, 19.203], [1.697, 4.277, 23.047], [2.81, 9.528, 22.76], [2.724, 0.727, 18.895], [5.532, 6.027, 22.563], [8.497, 1.211, 17.245], [9.38, 7.763, 20.798], [6.713, 4.358, 20.887], [8.39, 0.779, 24.575], [4.284, 9.527, 24.149], [6.947, 0.777, 23.049], [4.134, 7.796, 20.616], [0.074, 9.519, 20.387], [7.932, 7.769, 19.396], [1.358, 9.613, 18.863], [2.807, 2.528, 22.762], [2.811, 6.026, 22.761], [5.352, 2.496, 20.419], [5.58, 0.779, 24.522], [1.696, 0.776, 23.046], [2.655, 7.772, 18.938], [6.574, 6.11, 18.93], [8.059, 9.528, 22.767], [1.698, 7.777, 23.046], [4.156, 0.83, 20.466], [8.39, 7.774, 24.574], [0.331, 7.778, 24.519], [6.946, 4.277, 23.046], [9.438, 4.051, 20.236], [7.907, 0.593, 18.952], [0.228, 2.459, 20.492], [1.766, 5.623, 16.162], [3.089, 1.484, 13.431], [10.401, 8.897, 16.103], [7.122, 8.539, 11.497], [7.947, 5.69, 13.298], [0.436, 2.204, 15.851], [1.344, 5.87, 18.917], [7.602, 3.173, 16.252], [4.769, 9.311, 15.99], [9.066, 6.122, 18.873], [4.317, 2.692, 16.393], [7.02, 1.797, 14.579]]}, "structure_after_r2SCAN": {"cell_angstrom": [10.5, 10.5, 30.0], "elements": "Si O Si O O Si Si O Si O O O O Si O Si O O O O Si O Si O O Si Si Si O O O O Si O O Si O O O Si O O O Si O Si O O O O O O O Si Si O O O O O O O Si Si Si O Si O O Si O O O Hf O O O Hf Hf O Hf O O O O O O O O O O Hf O O O Hf O O O Hf O O O O O Hf O O O Hf O Hf O Hf Hf O Hf O O O O O Hf Hf O Hf Hf O O O Hf O Hf Hf O O Hf O O O Hf O Hf Hf Tl Tl Cs Cs O Cs O Tl Cs O Tl O", "tags": "000011000110111111111010000111101010110101001101010011001110000000001100122111212212122122211111112122112221221221221211122211112212211221222111111111111111", "positions_angstrom": [[4.75, 7.036, 8.772], [2.42, 5.132, 6.026], [0.911, 1.338, 6.291], [9.968, 1.146, 5.522], [8.377, 0.775, 12.412], [7.033, 5.381, 9.324], [4.015, 5.354, 6.403], [6.361, 6.863, 8.982], [9.177, 10.267, 5.955], [10.348, 8.061, 10.138], [5.769, 0.869, 12.474], [8.077, 5.046, 8.124], [2.058, 3.615, 12.987], [4.992, 0.938, 10.954], [5.819, 4.35, 9.633], [0.368, 8.328, 11.688], [3.318, 4.718, 10.331], [10.473, 9.861, 12.091], [4.406, 0.881, 9.36], [2.157, 8.888, 9.375], [1.893, 4.721, 9.543], [4.184, 5.686, 8.012], [3.133, 8.756, 10.676], [8.884, 2.545, 8.236], [4.571, 6.675, 5.615], [6.017, 2.934, 6.378], [1.333, 4.062, 6.619], [7.115, 1.712, 12.934], [10.042, 7.283, 12.607], [9.865, 6.168, 14.993], [4.0, 9.994, 11.309], [9.097, 10.41, 7.595], [0.731, 3.618, 12.133], [2.568, 8.235, 5.634], [4.476, 2.543, 11.231], [8.727, 3.839, 7.263], [2.01, 8.221, 11.798], [6.607, 0.991, 10.173], [7.56, 3.459, 6.174], [9.519, 5.942, 13.475], [10.188, 4.301, 6.626], [7.389, 3.187, 12.229], [1.618, 2.688, 5.785], [0.97, 7.788, 8.987], [1.475, 6.259, 9.17], [9.792, 0.788, 11.644], [4.386, 8.223, 7.711], [0.16, 2.049, 12.14], [6.209, 0.022, 7.63], [9.675, 0.761, 10.031], [0.701, 8.116, 7.453], [10.209, 9.089, 5.434], [0.828, 4.064, 10.562], [4.722, 4.091, 10.833], [6.171, 10.5, 6.0], [0.667, 1.459, 7.89], [7.8, 5.437, 10.752], [5.495, 4.926, 12.054], [4.187, 7.551, 10.224], [5.818, 1.536, 5.539], [7.659, 10.104, 5.425], [1.819, 3.884, 8.141], [4.148, 8.184, 6.089], [5.887, 1.155, 8.74], [1.2, 8.951, 6.148], [4.926, 4.071, 5.986], [9.696, 1.158, 8.481], [5.078, 9.391, 5.499], [10.1, 4.58, 12.799], [7.146, 4.781, 12.125], [1.77, 10.483, 6.16], [5.759, 2.565, 7.949], [6.048, 2.826, 18.793], [3.464, 2.761, 23.953], [-0.536, 9.764, 22.365], [3.358, 4.492, 20.628], [3.23, 2.989, 18.602], [4.441, 9.785, 20.193], [6.13, 8.01, 22.85], [3.111, 9.704, 18.61], [3.467, 6.259, 23.952], [2.321, 1.011, 24.375], [0.627, 0.981, 20.7], [4.763, 8.009, 24.323], [0.599, 4.504, 20.756], [-0.534, 6.263, 22.365], [4.715, 9.763, 22.366], [0.634, 2.805, 18.714], [-0.488, 4.51, 24.32], [7.24, 2.76, 22.562], [7.243, 6.261, 22.56], [1.937, 4.516, 19.19], [5.847, 8.028, 20.739], [8.347, 9.582, 18.673], [3.045, 6.176, 18.725], [4.393, 6.311, 20.266], [8.631, 1.132, 20.172], [1.741, 7.882, 16.849], [7.571, 4.511, 24.373], [-0.774, 6.245, 20.189], [4.712, 2.762, 22.366], [2.323, 8.012, 24.374], [2.157, 1.169, 16.777], [0.573, 7.99, 20.578], [-0.539, 2.76, 22.362], [8.716, 2.76, 23.949], [2.32, 4.511, 24.378], [5.831, 9.687, 18.658], [4.762, 4.51, 24.322], [8.719, 9.76, 23.953], [5.857, 0.994, 20.664], [8.716, 6.26, 23.95], [-0.486, 1.012, 24.322], [6.967, 4.688, 19.009], [0.879, 4.511, 22.849], [1.993, 9.762, 22.563], [1.929, 0.953, 18.708], [4.715, 6.26, 22.365], [7.941, 1.636, 17.291], [8.579, 7.988, 20.605], [5.908, 4.601, 20.69], [7.573, 1.013, 24.377], [3.466, 9.761, 23.952], [6.129, 1.011, 22.851], [3.338, 8.032, 20.433], [-0.721, 9.747, 20.205], [7.145, 8.007, 19.209], [0.572, 9.828, 18.676], [1.99, 2.762, 22.564], [1.994, 6.26, 22.563], [4.543, 2.739, 20.227], [4.763, 1.012, 24.324], [0.879, 1.01, 22.848], [1.882, 8.008, 18.817], [5.777, 6.34, 18.733], [7.241, 9.761, 22.569], [0.881, 8.011, 22.848], [3.36, 1.069, 20.261], [7.572, 8.008, 24.376], [-0.486, 8.012, 24.321], [6.129, 4.511, 22.848], [8.629, 4.268, 20.035], [7.151, 0.852, 18.842], [-0.58, 2.681, 20.295], [1.436, 5.764, 16.143], [2.896, 1.526, 13.412], [9.755, 9.083, 16.013], [7.172, 8.589, 11.402], [7.864, 5.725, 13.25], [-0.239, 2.435, 15.596], [0.546, 6.106, 18.726], [6.976, 3.391, 16.112], [4.065, 9.32, 15.928], [8.265, 6.35, 18.685], [3.669, 2.864, 16.286], [7.139, 1.854, 14.507]]}, "run_times": ["melt and quench of 2 cells with the learned potential PET-MAD, 64 runs (156 atoms): 1,880 to 4,487 s each on 4 vCPUs (AMD EPYC, Intel Xeon).", "r²SCAN relaxation, 124 runs (156 atoms): 123 to 1,184 s each on 16 vCPUs (AMD EPYC, Intel Xeon).", "HSE06 single point, 4 runs (156 atoms): 455 to 1,571 s each on 16 vCPUs (AMD EPYC, Intel Xeon)."]}